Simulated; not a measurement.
{"formula": "Y2Ti3O9", "space_group": "Pnma", "property": "orbital make-up of the electronic states", "method": {"name": "r²SCAN, with Löwdin's projections of the states", "program": "our DFT code", "known_error": "In our tests on 61 crystals, our DFT code and VASP agreed within 0.05 eV on a centre and 1 point on a share nine times in ten, but another choice of orbitals often changes a share by 10 to 60% of itself, and typically moves a centre by 0.1 eV, or by 0.3 for an early metal's d and 0.7 for a metal's p."}, "notes": ["Our DFT code projects the states on free atoms' orbitals, made orthogonal by Löwdin's method, and our own script averages over energy, so counts and shares are approximate.", "A shell's centre is the mean energy of the middle 80% of its filled states, over all its element's atoms, and its marks are the means around their 10% and 90% points. Its count includes its share of the bonds, so a formally empty shell has one too.", "What a shell has below the lowest energy that is counted, as in the 2s bands of N, O and F, is left out, so its count can be short.", "Energies are from the valence-band top, and states are counted down to −12 eV. A shell may have gaps between its marks, so its centre is a mean and needn't be a level. Weight in a distant band can pull a mark far out, and the centre too.", "The shares of the highest filled and the lowest empty state are means over any states that are degenerate with them. Those within 0.3 eV can differ, since a flatter band nearby can outweigh that state.", "The rest of the states lies in shells that aren't named, such as most elements' outer s, or in no orbital, as between the atoms. Most metals' empty p shells aren't projected on, so their neighbours' counts and shares take in part of that weight.", "The d shell of Y is wide enough to take in part of the neighbours' states, so its weight in the filled states can be too high.", "The remaining notes are on the crystal's structure and ground state.", "The gap in r²SCAN is typically 20 to 30% too narrow, by our tests."], "structure": {"cell": {"a": 16.378, "b": 7.613, "c": 5.265}, "sites": [["Y", "4c", 0.0167, 0.25, 0.4902], ["Y", "4c", 0.1864, 0.25, 0.0166], ["Ti", "4a", 0, 0, 0], ["Ti", "8d", 0.1662, 0.5074, 0.5046], ["O", "4c", 0.1546, 0.25, 0.6036], ["O", "4c", 0.33, 0.25, 0.9377], ["O", "4c", 0.492, 0.25, 0.587], ["O", "8d", 0.062, 0.5307, 0.6861], ["O", "8d", 0.0958, 0.0664, 0.2081], ["O", "8d", 0.242, 0.534, 0.7724]], "relaxed_in": "r²SCAN", "starting_structure": "a calculated one from the Materials Project"}, "values": {"filled_shells": {"Y 4d": {"electrons_per_atom": 1.1, "centre_eV": -2.76, "lower_mark_eV": -4.2, "upper_mark_eV": -0.9}, "Ti 3d": {"electrons_per_atom": 1.9, "centre_eV": -3.16, "lower_mark_eV": -4.3, "upper_mark_eV": -1.3}, "O 2p": {"electrons_per_atom": 4.9, "centre_eV": -2.16, "lower_mark_eV": -4.0, "upper_mark_eV": -0.5}}, "shares_within_0.3_eV_of_the_valence_band_top_percent": {"O 2p": 95, "Ti 3d": 2, "Y 4d": 1, "the rest": 1}, "shares_within_0.3_eV_of_the_conduction_band_bottom_percent": {"Ti 3d": 92, "O 2p": 6, "Y 4d": 2, "the rest": 1}, "shares_of_the_highest_filled_state_percent": {"O 2p": 98, "Ti 3d": 1, "the rest": 1}, "shares_of_the_lowest_empty_state_percent": {"Ti 3d": 95, "O 2p": 3, "Y 4d": 1, "the rest": 1}}, "ground_state": {"method": "r²SCAN", "program": "our DFT code", "energy_above_hull_meV_per_atom": 52, "magnetic_order": "none"}, "run_times": {"this_property": ["Our DFT code, r²SCAN single point with density of states (56 atoms, 60 k-points, 352-point k-mesh for the density of states): 3.0 min on 16 vCPUs (AMD EPYC)."]}}